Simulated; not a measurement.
{"formula": "ZrSi2O6", "space_group": "C2/c", "property": "point defect", "of": {"defect": "interstitial O"}, "method": {"name": "HSE06 supercell at one k-point, with the atoms held where r²SCAN left them after a search in PBEsol, and corrected for its size", "program": "VASP 6.6.1, with our DFT code for the band gap and the permittivities, and pydefect 0.10.1 for the correction"}, "notes": ["Charges from +2 to −2 were calculated, in a supercell of 72 atoms whose images lie 9.9 Å apart. There, at one mean-value k-point, away from Γ, VASP relaxed 17 defect structures with PBEsol, and then, with r²SCAN, the best at each charge that the defect held. A relaxation stops, often at its first step in the second functional, once it is predicted to gain under 4 meV more in the first or 8 meV in the second, and that gain is counted. One that runs out of steps may have up to 50 meV left. The size correction (after Kumagai and Oba) uses a static permittivity of 6.6 to 8.1 by axis.", "Each charge's spin was chosen at a k-point that splits degenerate levels, and in PBEsol unless another came close there, so a higher one may be the true one. Only its likeliest places were calculated, so a lower one may have been missed. Only the nearest neighbours are listed, so longer bonds may be left out.", "The remaining notes are on the crystal's structure and ground state.", "The gap in r²SCAN is typically 20 to 30% too narrow, by our tests."], "caution": "Some of these results are doubtful; see the notes after them.", "values": {"host_band_gap_eV": 6.79, "stable_charges": [1, 0, -1, -2], "transition_levels": [{"charges": "+1/0", "above_valence_band_eV": 1.55, "below_conduction_band_eV": 5.23}, {"charges": "0/-1", "above_valence_band_eV": 3.5, "below_conduction_band_eV": 3.28}, {"charges": "-1/-2", "above_valence_band_eV": 3.67, "below_conduction_band_eV": 3.12}]}, "structure": {"cell": {"a": 9.901, "b": 9.202, "c": 5.373, "beta": 109.2}, "sites": [["Zr", "4e", 0, 0.1175, 0.25], ["Si", "8f", 0.2011, 0.4208, 0.2432], ["O", "8f", 0.1228, 0.0643, 0.6418], ["O", "8f", 0.1447, 0.2553, 0.2124], ["O", "8f", 0.1442, 0.4998, 0.9595]], "relaxed_in": "r²SCAN", "starting_structure": "a calculated one from the Alexandria database"}, "ground_state": {"method": "r²SCAN", "program": "our DFT code", "energy_above_hull_meV_per_atom": 58, "magnetic_order": "none"}, "notes_on_the_results": {"notes": ["VASP then ran HSE06 on four of the defect's structures and on the perfect cell, with the atoms held. Those are the states that were stable in r²SCAN or might become so, and the hybrid hasn't tested any other charge. The valence-band top is the perfect cell's highest level, moved by r²SCAN's step from its k-point to the true top, and the gap of 6.8 eV is HSE06's by our DFT code.", "As the Fermi level rises through the gap, the defect's charge goes from +1 to 0, then −1, then −2. (+1/0) lies 1.55 eV above the valence-band top and 5.23 eV below the conduction-band bottom. (0/−1) lies 3.50 eV above the valence-band top and 3.28 eV below the conduction-band bottom. (−1/−2) lies 3.67 eV above the valence-band top and 3.12 eV below the conduction-band bottom.", "Counting from the valence-band top, the study from r²SCAN's energies, in the same gap, has (+1/0) at 1.55 eV; (0/−1) at 3.25 eV; (−1/−2) at 3.75 eV.", "At a charge of −2, it has 2 Si at 1.80 to 1.85 Å and 1 Zr at 2.11 Å, and one O atom has moved 1.1 Å away from it. At a charge of −1, with one unpaired electron and 92% of the atoms' spin on two O, it has 1 Si at 1.76 Å, 1 O at 2.02 Å and 1 Zr at 2.06 Å, and one O atom has moved 0.8 Å away from it. At a charge of 0, it has 1 O at 1.50 Å. At a charge of +1, with one unpaired electron and 68% of the atoms' spin on one O, it has 1 O at 1.37 Å.", "At a charge of +1, HSE06 leaves a force of 1.4 eV/Å, net of any in the perfect cell, on an atom, so that state might gain up to some tenths of an eV by relaxing.", "The charge −1 is stable by only 0.08 eV, which is within this method's error, so it may not be stable at all. HSE06 often makes so wide a gap too narrow, by a few tenths of an eV or, in the widest, by over 2 eV, so levels may lie further from one edge or both than is given, and one just inside the true gap may be missed."], "on_the_method": {"known_error": "This sort of defect wasn't checked systematically, but donors' levels deeper than 0.1 eV were 0.3 eV from measured ones on average, and anion vacancies' 0.5 eV."}}, "run_times": {"this_property": ["Our DFT code, r²SCAN single point (18 atoms, 45 k-points): 8 s on 4 vCPUs (Intel Xeon 6975P-C).", "Our DFT code, HSE06 single point with band energies (18 atoms, 24 k-points, bands at 3 k-points): 52 s on 16 vCPUs (Intel Xeon).", "Our DFT code, r²SCAN single point with band energies (18 atoms, 90 k-points, bands at 4 k-points): 53 s on 4 vCPUs (AMD EPYC 7R43).", "Our DFT code, r²SCAN DFPT Γ-point phonons, permittivity and Born charges with their ground state (18 atoms, 45 k-points, further k-points of its own for the field's response): 26 s on 16 vCPUs (AMD EPYC).", "pydefect, finite-size charge corrections, 19 runs: 2 to 4 s each on 4 vCPUs, summing to 45 s.", "Its runs, timed or not, include those on the perfect crystal, and the semilocal search for the defect's structures."]}}